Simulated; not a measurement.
{"formula": "Ba2WF8", "space_group": "C2/m", "property": "lattice thermal conductivity", "of": {"temperature_K": 300}, "method": {"name": "harmonic phonons by finite displacements in r²SCAN+U", "program": "Our DFT code for the forces and phonopy 4.13 for the interpolation, with our own scripts for the force constants and sums", "known_error": "In our tests of r²SCAN, 11 of 136 crystals with a measured structure had an imaginary mode, and in 7 crystals whose lowest mode was at 20i to 73i cm⁻¹, VASP's lay within 9 cm⁻¹ of it."}, "notes": ["Wavevectors q are in the reciprocal axes of the conventional cell.", "The values leave out spin–orbit coupling.", "The remaining notes are on the crystal's structure and ground state.", "The gap in r²SCAN+U may be too narrow, but a U on Mo or W can also open a gap in a crystal that is really a metal.", "The magnetic orders were compared without spin–orbit coupling, which is strong on W, and can change which is lowest.", "r²SCAN+U can choose the wrong magnetic order, or give one to a crystal that really has none."], "caution": "Some of these results are doubtful; see the notes after them.", "structure": {"cell": {"a": 10.778, "b": 7.962, "c": 4.973, "beta": 108.92}, "sites": [["Ba", "4i", 0.3374, 0, 0.6421], ["W", "2a", 0, 0, 0], ["F", "4i", 0.1113, 0, 0.7627], ["F", "4i", 0.4109, 0, 0.1929], ["F", "8j", 0.1244, 0.1663, 0.2519]], "relaxed_in": "r²SCAN+U (U = 3 eV on W)", "starting_structure": "a calculated one from the Alexandria database"}, "values": {"conductivity_W_per_m_K": null}, "ground_state": {"method": "r²SCAN+U", "program": "our DFT code", "energy_above_hull_meV_per_atom": 28, "magnetic_order": "ferromagnetic", "kind_of_order_is_decided_in_this_method": false}, "notes_on_the_results": {"notes": ["No conductivity was calculated, since the Boltzmann equation needs every phonon to be real.", "There are imaginary modes at 6 of the 6 wavevectors that were calculated. The lowest calculated mode is 332i cm⁻¹ at the zone-boundary point q = (1, 0, 0). It has 100% of its kinetic energy on F. F moves furthest. So the crystal, as calculated, would distort at 0 K.", "In a magnet with a gap, an imaginary mode of over half the spectrum's highest frequency may mean that the electrons' calculated state is itself unstable, or nearly so, to another order of charges or orbitals. Its size may then be far off, and it needn't show that the real crystal distorts.", "The remaining notes are on the crystal's structure and ground state.", "The magnetic order is undecided, since the lowest states are too close to rank with confidence.", "The gap depends on the order: in r²SCAN+U and on the same k-points, another state, with opposed spins and no net moment, has a gap that is 0.11 eV wider."]}, "run_times": {"this_property": ["Our DFT code, r²SCAN+U single point, 92 runs (spin-polarised): from 19 s (11 atoms, 128 k-points) to 72 s (22 atoms, 64 k-points) on 16 vCPUs (AMD EPYC), summing to 66 min.", "Our DFT code, PBEsol+U single point, 5 runs (11 atoms, spin-polarised): from 4 s (30 k-points, light settings) to 15 s (224 k-points) on 4 vCPUs, summing to 42 s.", "Our DFT code, PBEsol+U search for the lowest filling of the orbitals, 2 runs (11 atoms, 12 k-points, spin-polarised, light settings): 6 to 22 s each on 4 vCPUs (Intel Xeon).", "Our DFT code, PBEsol+U relaxation (11 atoms, 60 k-points, spin-polarised, 6 steps): 13 s on 4 vCPUs (AMD EPYC 9R45).", "Our DFT code, PBEsol+U single point with band energies, 2 runs (11 atoms, 224 k-points, spin-polarised): 11 s (bands at 34 k-points) and 19 s (bands at 90 k-points) on 16 vCPUs (AMD EPYC).", "Our DFT code, PBEsol+U DFPT permittivity and Born charges with their ground state (11 atoms, 60 k-points, spin-polarised): 6.2 min on 4 vCPUs (Intel Xeon Platinum 8175M).", "phonopy, phonon spectrum and thermal properties from given force constants (11 atoms): 3 s on 4 vCPUs (AMD EPYC).", "phonopy, phonon density of states from given force constants (11 atoms): 3 s on 4 vCPUs (AMD EPYC).", "Together these used 18 vCPU-hours."]}}